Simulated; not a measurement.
{"formula": "GaP", "space_group": "P6_3mc", "property": "point defect", "of": {"defect": "O on P's site"}, "method": {"name": "r²SCAN supercell at one k-point, searched from several starting structures in PBEsol, corrected for its size, and set against HSE06's band edges", "program": "VASP 6.6.1, with our DFT code for the band edges and the permittivity, and pydefect 0.10.1 for the correction", "known_error": "Twenty donors' levels were 0.15 eV from measured ones on average, but the seven deeper than 0.1 eV were 0.4 off and the worst 1.4; formation energies were 0.5 eV off for Schottky and Frenkel pairs, nearly all in halides, and a like calculation of neutral oxygen vacancies was 0.8 eV off."}, "notes": ["Charges from +1 to −3 were calculated, in a supercell of 48 atoms whose images lie 10.0 Å apart. There, at one mean-value k-point, away from Γ, VASP relaxed 17 defect structures with PBEsol, and then, with r²SCAN, the best at each charge that the defect held. A relaxation stops, often at its first step in the second functional, once it is predicted to gain under 4 meV more in the first or 8 meV in the second, and that gain is counted. One that runs out of steps may have up to 50 meV left. The size correction (after Kumagai and Oba) uses a static permittivity of 10.9 to 11.6 by axis.", "O₂ is taken as no richer than at 1000 K and 1 bar, and all else is at 0 K.", "The remaining notes are on the crystal's structure and ground state.", "The gap in r²SCAN is typically 20 to 30% too narrow, by our tests."], "caution": "Some of these results are doubtful; see the notes after them.", "values": {"host_band_gap_eV": 2.17, "stable_charges": [1, 0, -1], "transition_levels": [{"charges": "+1/0", "above_valence_band_eV": 1.16, "below_conduction_band_eV": 1.0}, {"charges": "0/-1", "above_valence_band_eV": 1.28, "below_conduction_band_eV": 0.88}], "formation_energy_with_fermi_level_at_valence_band_top_eV": {"+1": 1.17, "0": 2.33, "-1": 3.61, "-2": 6.13, "-3": 8.44}, "formation_energy_with_fermi_level_in_mid_gap_eV": 2.25, "growth_for_these_energies": {"favours_the_defect": "most", "chemical_potentials_from_elements_at_0_K_eV": {"O": -3.54, "P": -1.03}, "in_equilibrium_with": ["solid GaO from our own calculations"]}, "unpaired_electrons": {"+1": 0, "0": 1, "-1": 0}, "capture_of_a_carrier": {"charge_before": 0, "captures": "hole", "zero_phonon_line_eV": 1.16, "relaxation_energy_eV": 0.12, "mean_phonon_energy_meV": null, "huang_rhys_factor": null, "classical_barrier_to_nonradiative_capture_eV": null, "emission_peak_if_radiative_eV": 1.04, "emission_width_at_300_K_eV": 0.18}}, "measured": ["Measured on GaP (F-43m): defect level above the valence band 1.4515 eV (for O, donor level, counted from valence band top, photoneutralization threshold).", "Measured on GaP (F-43m): defect level above the valence band 1.452 eV (for O, deep donor, O0/O+ transition, P site).", "Measured on GaP (phase not stated): defect level below the conduction band 0.895 eV (for O, 1.6 K, deep donor on P site, neutral donor).", "Measured on GaP (F-43m): defect level below the conduction band 0.89 eV (for O, donor, substitutional on P site).", "Measured on GaP (zincblende, F-43m): defect level below the conduction band 0.896 eV (for O, donor, P site)."], "structure": {"cell": {"a": 3.844, "c": 6.334}, "sites": [["Ga", "2b", "1/3", "2/3", 0], ["P", "2b", "1/3", "2/3", 0.3739]], "relaxed_in": "r²SCAN", "starting_structure": "a calculated one from the Open Quantum Materials Database"}, "ground_state": {"method": "r²SCAN", "program": "our DFT code", "energy_above_hull_meV_per_atom": 10, "magnetic_order": "none"}, "notes_on_the_results": {"notes": ["Aligned by the mean electrostatic potential, HSE06's valence-band top lies 0.24 eV below r²SCAN's, and its conduction-band bottom 0.19 eV above r²SCAN's, whose gap is 1.73 eV with the supercell's settings. Unless it is said below, a deep level stays put while those edges move, so its depth changes by that edge's shift.", "At a charge of +1, it has 4 Ga at 2.15 to 2.20 Å, where P had 4 Ga at 2.36 Å. At a charge of 0, with one unpaired electron and 51% of the atoms' spin on four Ga and one O, it has 4 Ga at 2.12 to 2.15 Å, where P had 4 Ga at 2.36 Å. At a charge of −1, it has 3 Ga at 1.94 to 2.06 Å, where P had 4 Ga at 2.36 Å (of which 1 Ga is now 2.94 Å away), and lies 0.9 Å off the site.", "At a charge of −3 it or the atoms near it can rearrange, but the best such structure that was found misses being stable by 0.49 eV where it comes nearest: it has 3 Ga at 1.88 to 2.10 Å, where P had 4 Ga at 2.36 Å (of which 1 Ga is now 3.02 Å away), and lies 1.2 Å off the site.", "At a charge of 0 the defect can capture a hole from the valence-band top, which frees 1.16 eV. The atoms then move, by 0.9 amu^½ Å in mass-weighted distance, and give 0.12 eV to phonons, so the emission peaks at 1.04 eV. Of that relaxation, 0.04 eV is the correction for the cell's size, mostly for the ions' polarisation beyond it. The motion and its forces are only those within the cell. They relax too little within the cell for the phonons' energy to be told from noise, but by a classical estimate the band is 0.18 eV wide at half its height at 300 K. As it came, that energy is 33 meV, for a Huang–Rhys factor of 3.6, which is only for information. The two states' parabolas cross 2.3 eV up, which is the classical barrier to capture without light. Any error in HSE06's gap passes into these energies. With so little relaxation the barrier can't be told from noise either. In our tests in GaN, this method's emission peaks were 0.15 to 0.9 eV too low.", "The size correction reaches 1.7 eV, so the energy at a charge of −3 is less sure. The charge 0 is stable by only 0.06 eV, which is within this method's error, so it may not be stable at all. Only the nearest neighbours are listed, so longer bonds may be left out.", "The remaining notes are on the crystal's structure and ground state.", "The crystal lies 10 meV per atom above another structure of this formula, a measured one (COD 9008846) in space group F-43m."]}, "run_times": {"this_property": ["Our DFT code, r²SCAN single point (4 atoms, 144 k-points): 5 s on 4 vCPUs (Intel Xeon Platinum 8375C).", "Our DFT code, HSE06 single point with band energies (4 atoms, 144 k-points, bands at 2 k-points): 13 s on 16 vCPUs (AMD EPYC).", "Our DFT code, r²SCAN single point with band energies (4 atoms, 320 k-points, bands at 4 k-points): 5 s on 4 vCPUs (AMD EPYC).", "Our DFT code, r²SCAN DFPT Γ-point phonons, permittivity and Born charges with their ground state (4 atoms, 245 k-points, 600-point k-mesh for the density and further k-points of its own for the field's response): 34 s on 4 vCPUs (AMD EPYC).", "pydefect, finite-size charge corrections, 20 runs: 2 to 3 s each on 4 vCPUs (AMD EPYC), summing to 48 s.", "Its runs, timed or not, include those on the perfect crystal, and any on an element, but not those behind its hull of competing phases."]}}